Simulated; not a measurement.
{"material": "amorphous Ge₀.₇Y₀.₃O₁.₈₅ on GaN", "family": "amorphous insulators on GaN and silicon carbide", "design": {"channel": "GaN", "host": "Ge", "guest": "Y", "share": 0.3, "nitrogen": 0}, "what": "one cell of amorphous Ge₀.₇Y₀.₃O₁.₈₅", "formula": "Y12Ge28O74", "method": "Quenched from the melt with the learned potential PET-MAD, which also gave the vibrations, and relaxed with its cell in r²SCAN (our DFT code). The gap with vibrations is from one snapshot, so its difference from the gap at rest is noisy. A gap is at Γ. It passes over one filled level for every 20 anions, and up to as many empty ones that are spread over fewer than ten atoms. The optical permittivity is from r²SCAN in VASP.", "check_against_measurements": {"summary": "Barriers for holes were compared with 18 photoemission values from three groups, mostly of simple oxides on GaN. A change of insulator within one group's values was 0.63 eV off, against 1.03 eV for predicting no change, but among the metal oxides alone it was hardly better than predicting no change. Barriers for electrons failed the same check (1.6 eV off, no better than no change), and oxynitrides, the interface's own dipole and the other properties are unchecked.", "properties": {"barrier for holes": {"bar": "missed, with an error in a change of 0.63 eV, where 0.5 was allowed and predicting no change gives 1.03", "least_change_taken_as_resolved": "0.65 eV"}}, "failed": {"barrier for electrons": "an error in a change of 1.63 eV, against a bar of 0.50 and 1.60 for predicting no change"}}, "known_limit": "Against 12 measured cases on GaN and SiC, ten of this method's conduction edges were within about 0.8 eV, as often high as low. MgO's was about 3 eV too low, and that of an oxide of Al and Ti 1.5 eV too high. So a change in the barrier for electrons between insulators was no better than predicting none.", "caveats": ["By our own rule, a cell is partly crystallised if its cations' strongest Bragg peak is over half a perfect crystal's. Glassy ones have 0.15 to 0.4 of it, and some lie between.", "The hybrid's gaps of these glasses can miss those of real films by about 2 eV either way. Silica's is 9.9 eV against a measured 8.9 (Afanas'ev and Stesmans, 2000), and MgO's barriers on GaN are 2.3 eV for holes and 0.1 for electrons, against a measured 1.2 and 2.8 (Supardan and colleagues, 2019)."], "quench_ps": 15.0, "partly_crystallised": false, "density_g_cm3": 4.438, "optical_permittivity_zz": 3.13, "gap_ev": {"r2scan": 3.544, "hse06": 4.698, "dielectric_dependent_pbe0": 6.163, "dielectric_dependent_pbe0_with_vibrations": 5.918}, "cations": {"Ge": {"anions_around": 4.214, "median_bond_angstrom": 1.765}, "Y": {"anions_around": 7.0, "median_bond_angstrom": 2.326}}, "largest_force_left_ev_angstrom": 0.051, "structure_from_learned_potential": {"lattice_angstrom": [[11.743, 0.0, 0.0], [0.0, 11.743, 0.0], [0.0, 0.0, 11.743]], "sites_fractional": [["Y", 0.4045, 0.5603, 0.2237], ["Ge", 0.1685, 0.9418, 0.1159], ["Ge", 0.0058, 0.0813, 0.3543], ["Ge", 0.8663, 0.2734, 0.5153], ["Ge", 0.7161, 0.6168, 0.614], ["O", 0.6434, 0.8478, 0.4974], ["O", 0.7262, 0.9537, 0.1509], ["O", 0.5497, 0.1445, 0.683], ["Ge", 0.8474, 0.7162, 0.9479], ["O", 0.598, 0.9433, 0.7204], ["O", 0.3318, 0.1348, 0.5882], ["O", 0.2091, 0.2897, 0.4384], ["Ge", 0.4623, 0.6251, 0.7351], ["O", 0.7577, 0.8334, 0.9312], ["O", 0.3599, 0.1308, 0.3502], ["O", 0.1895, 0.8008, 0.8827], ["O", 0.1232, 0.9866, 0.978], ["O", 0.783, 0.5766, 0.9353], ["O", 0.8885, 0.6018, 0.5902], ["Ge", 0.1046, 0.6791, 0.8529], ["O", 0.0303, 0.2762, 0.8688], ["Y", 0.8822, 0.5344, 0.403], ["Ge", 0.4197, 0.2396, 0.251], ["Ge", 0.5809, 0.2087, 0.549], ["O", 0.8916, 0.2927, 0.6636], ["O", 0.9879, 0.3881, 0.4685], ["Y", 0.0474, 0.5482, 0.123], ["O", 0.921, 0.3902, 0.1325], ["O", 0.1183, 0.5802, 0.9548], ["Ge", 0.1272, 0.3871, 0.5169], ["O", 0.3342, 0.4129, 0.9702], ["Y", 0.4798, 0.7534, 0.433], ["Ge", 0.0038, 0.3454, 0.743], ["O", 0.728, 0.1911, 0.583], ["O", 0.1359, 0.3564, 0.109], ["O", 0.5227, 0.3317, 0.5086], ["O", 0.0009, 0.1561, 0.0451], ["Y", 0.4101, 0.9927, 0.6839], ["O", 0.9448, 0.1541, 0.4768], ["Y", 0.7306, 0.4312, 0.0958], ["O", 0.5609, 0.6584, 0.6256], ["Ge", 0.6769, 0.1971, 0.207], ["O", 0.2315, 0.191, 0.9464], ["Ge", 0.4506, 0.5102, 0.9745], ["Ge", 0.9688, 0.7037, 0.6629], ["O", 0.7915, 0.9829, 0.6384], ["O", 0.0732, 0.9856, 0.2184], ["O", 0.6563, 0.7216, 0.098], ["O", 0.7627, 0.7437, 0.6871], ["Ge", 0.2488, 0.1522, 0.472], ["Ge", 0.2556, 0.3085, 0.0341], ["O", 0.0038, 0.8227, 0.5897], ["O", 0.391, 0.6321, 0.0382], ["O", 0.5428, 0.4697, 0.0821], ["O", 0.0217, 0.2104, 0.2743], ["O", 0.6556, 0.3394, 0.2414], ["Ge", 0.4588, 0.0128, 0.3931], ["O", 0.7834, 0.7743, 0.3037], ["O", 0.9853, 0.623, 0.2802], ["O", 0.3159, 0.9494, 0.1062], ["O", 0.7631, 0.1321, 0.3003], ["O", 0.4244, 0.5567, 0.4309], ["O", 0.5353, 0.1972, 0.9331], ["O", 0.5719, 0.0943, 0.4482], ["O", 0.3084, 0.7257, 0.5269], ["O", 0.5635, 0.6401, 0.2967], ["O", 0.5319, 0.9134, 0.0038], ["O", 0.1293, 0.3591, 0.6638], ["Ge", 0.6959, 0.8667, 0.6337], ["Ge", 0.6942, 0.6782, 0.2364], ["Ge", 0.0081, 0.2694, 0.1396], ["O", 0.7588, 0.5438, 0.2421], ["O", 0.7767, 0.3688, 0.4451], ["O", 0.9178, 0.9601, 0.3585], ["O", 0.5295, 0.1483, 0.197], ["O", 0.1505, 0.7883, 0.1331], ["O", 0.3332, 0.2197, 0.1307], ["Ge", 0.3157, 0.5771, 0.5321], ["Y", 0.6031, 0.4465, 0.3918], ["Ge", 0.7932, 0.4739, 0.8226], ["Y", 0.4231, 0.0773, 0.0156], ["O", 0.387, 0.9306, 0.4946], ["O", 0.0973, 0.064, 0.7923], ["O", 0.7086, 0.498, 0.7054], ["O", 0.7498, 0.1284, 0.833], ["O", 0.3392, 0.9832, 0.8687], ["O", 0.5129, 0.5304, 0.8423], ["O", 0.9394, 0.4712, 0.799], ["O", 0.7297, 0.3629, 0.9026], ["O", 0.5285, 0.9158, 0.31], ["O", 0.1846, 0.5206, 0.4891], ["Ge", 0.6779, 0.2197, 0.9249], ["Ge", 0.2135, 0.7227, 0.2593], ["Ge", 0.6667, 0.8671, 0.0507], ["Y", 0.724, 0.9558, 0.3443], ["O", 0.127, 0.7877, 0.3589], ["O", 0.1441, 0.0498, 0.4348], ["O", 0.2343, 0.9205, 0.6875], ["O", 0.2128, 0.578, 0.2182], ["O", 0.9265, 0.7085, 0.0711], ["O", 0.951, 0.7255, 0.8295], ["O", 0.3585, 0.741, 0.2776], ["Ge", 0.1915, 0.9492, 0.8293], ["Ge", 0.6955, 0.0819, 0.7017], ["O", 0.7061, 0.5874, 0.4703], ["O", 0.355, 0.5408, 0.6716], ["Ge", 0.0853, 0.1438, 0.9195], ["Y", 0.9655, 0.8091, 0.2473], ["Y", 0.3777, 0.8026, 0.9686], ["Y", 0.1724, 0.8612, 0.5244], ["O", 0.4237, 0.7514, 0.7991], ["O", 0.1052, 0.6466, 0.7069], ["O", 0.4282, 0.3777, 0.2885], ["O", 0.7329, 0.223, 0.0669]]}, "structure_after_r2scan": {"lattice_angstrom": [[11.585, -0.083, 0.046], [-0.083, 11.728, 0.151], [0.046, 0.151, 11.799]], "sites_fractional": [["Y", 0.4051, 0.5583, 0.2241], ["Ge", 0.1691, 0.9349, 0.1125], ["Ge", 0.0014, 0.0854, 0.3667], ["Ge", 0.8589, 0.2719, 0.5229], ["Ge", 0.7191, 0.6163, 0.6089], ["O", 0.6563, 0.8519, 0.4955], ["O", 0.7232, 0.9603, 0.1433], ["O", 0.5455, 0.1337, 0.691], ["Ge", 0.8464, 0.72, 0.948], ["O", 0.6056, 0.9352, 0.7176], ["O", 0.3423, 0.1261, 0.5835], ["O", 0.2103, 0.2865, 0.4466], ["Ge", 0.4643, 0.636, 0.7347], ["O", 0.7601, 0.8392, 0.9268], ["O", 0.356, 0.1275, 0.3482], ["O", 0.1854, 0.8033, 0.8824], ["O", 0.1219, 0.9858, 0.977], ["O", 0.7826, 0.579, 0.9346], ["O", 0.8882, 0.5985, 0.5865], ["Ge", 0.1019, 0.6815, 0.8461], ["O", 0.023, 0.2755, 0.874], ["Y", 0.883, 0.5322, 0.4016], ["Ge", 0.4201, 0.2374, 0.2481], ["Ge", 0.569, 0.2027, 0.5571], ["O", 0.8856, 0.2925, 0.6693], ["O", 0.9867, 0.3863, 0.472], ["Y", 0.0487, 0.5518, 0.121], ["O", 0.9222, 0.3888, 0.1378], ["O", 0.1159, 0.5801, 0.9482], ["Ge", 0.1266, 0.3829, 0.5214], ["O", 0.3377, 0.4143, 0.9613], ["Y", 0.4855, 0.7508, 0.4315], ["Ge", 0.9999, 0.3447, 0.7466], ["O", 0.7213, 0.1898, 0.5871], ["O", 0.1382, 0.3574, 0.1074], ["O", 0.5175, 0.3295, 0.5168], ["O", 0.0025, 0.154, 0.0526], ["Y", 0.4125, 0.9743, 0.6835], ["O", 0.9396, 0.1548, 0.4847], ["Y", 0.7315, 0.4309, 0.096], ["O", 0.5667, 0.6689, 0.6258], ["Ge", 0.6786, 0.1964, 0.2078], ["O", 0.2309, 0.1932, 0.9455], ["Ge", 0.4516, 0.5159, 0.9752], ["Ge", 0.9554, 0.7109, 0.6599], ["O", 0.8036, 0.9881, 0.6487], ["O", 0.079, 0.9787, 0.2163], ["O", 0.655, 0.7263, 0.0928], ["O", 0.7761, 0.7432, 0.6798], ["Ge", 0.2498, 0.1476, 0.4749], ["Ge", 0.2567, 0.3104, 0.0303], ["O", 0.9916, 0.8267, 0.5776], ["O", 0.3879, 0.634, 0.0385], ["O", 0.542, 0.4729, 0.0836], ["O", 0.0302, 0.208, 0.2782], ["O", 0.6551, 0.3373, 0.243], ["Ge", 0.4571, 0.0121, 0.3946], ["O", 0.7828, 0.7762, 0.2961], ["O", 0.9872, 0.6229, 0.2782], ["O", 0.3182, 0.942, 0.0989], ["O", 0.769, 0.132, 0.2986], ["O", 0.4296, 0.552, 0.4357], ["O", 0.5351, 0.2036, 0.9355], ["O", 0.5681, 0.096, 0.4511], ["O", 0.3147, 0.7204, 0.5302], ["O", 0.5641, 0.6393, 0.2929], ["O", 0.5315, 0.9179, 0.9939], ["O", 0.1283, 0.3557, 0.6681], ["Ge", 0.71, 0.8709, 0.6299], ["Ge", 0.6956, 0.6781, 0.229], ["Ge", 0.0096, 0.2679, 0.1434], ["O", 0.7615, 0.5449, 0.2369], ["O", 0.7729, 0.3678, 0.4478], ["O", 0.9184, 0.9607, 0.3591], ["O", 0.5301, 0.1457, 0.1987], ["O", 0.1508, 0.7798, 0.1339], ["O", 0.3358, 0.221, 0.1265], ["Ge", 0.3208, 0.5718, 0.5375], ["Y", 0.5998, 0.4413, 0.3948], ["Ge", 0.7924, 0.4788, 0.8227], ["Y", 0.4177, 0.08, 0.0073], ["O", 0.3866, 0.9225, 0.4939], ["O", 0.0924, 0.0694, 0.7938], ["O", 0.7053, 0.5011, 0.707], ["O", 0.749, 0.1274, 0.8377], ["O", 0.3367, 0.9855, 0.863], ["O", 0.52, 0.5513, 0.8479], ["O", 0.9401, 0.4736, 0.7971], ["O", 0.7298, 0.3659, 0.9041], ["O", 0.5275, 0.917, 0.3117], ["O", 0.1883, 0.5167, 0.4937], ["Ge", 0.6803, 0.2211, 0.9271], ["Ge", 0.2126, 0.7163, 0.2628], ["Ge", 0.6664, 0.8731, 0.0439], ["Y", 0.7244, 0.9545, 0.3356], ["O", 0.1281, 0.7822, 0.362], ["O", 0.1405, 0.0473, 0.4403], ["O", 0.2256, 0.9218, 0.6858], ["O", 0.2126, 0.5727, 0.2206], ["O", 0.9248, 0.7109, 0.0708], ["O", 0.9484, 0.7282, 0.8278], ["O", 0.3592, 0.7359, 0.2811], ["Ge", 0.186, 0.953, 0.8266], ["Ge", 0.6971, 0.0795, 0.7071], ["O", 0.7028, 0.5873, 0.4671], ["O", 0.3611, 0.541, 0.6782], ["Ge", 0.0821, 0.1433, 0.9229], ["Y", 0.9691, 0.811, 0.2481], ["Y", 0.3759, 0.8045, 0.9647], ["Y", 0.1716, 0.8499, 0.5281], ["O", 0.4195, 0.7648, 0.7878], ["O", 0.101, 0.6623, 0.6987], ["O", 0.4258, 0.374, 0.2897], ["O", 0.7352, 0.225, 0.0679]]}, "run_times": ["r²SCAN and HSE06 on the channel's crystal in our DFT code (4 atoms): 11 s on 16 vCPUs (Intel Xeon).", "melt, quench and vibrations of the glass with PET-MAD, 6 runs (114 atoms): 2,127 to 2,451 s each on 4 vCPUs (AMD EPYC).", "r²SCAN relaxation of the glass in our DFT code, 6 runs (114 atoms): 154 to 641 s each on 16 vCPUs (AMD EPYC).", "levels of the glass in our DFT code, once with HSE06 and twice with dielectric-dependent PBE0, 6 runs (114 atoms): 334 to 1,002 s each on 16 vCPUs (AMD EPYC, Intel Xeon).", "melt and quench of the insulator on the channel with PET-MAD, 10 runs (291 atoms): 1,271 to 1,868 s each on 16 vCPUs (AMD EPYC).", "r²SCAN relaxation of the stack in our DFT code, 10 runs (381 atoms): 328 to 844 s each on 16 vCPUs (AMD EPYC, Intel Xeon)."]}